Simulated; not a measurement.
{"formula": "CsRb2BO3", "space_group": "Pmmn", "property": "Bader charges", "method": {"name": "r²SCAN, with Bader's analysis of the density", "program": "our DFT code", "known_error": "In our tests on over 100 crystals, our DFT code's and VASP's mean charges of an element differed by 0.01 e in the median, and by about 0.3 e at most, in perchlorates, where our DFT code's match a calculation with all the electrons."}, "notes": ["A Bader charge is not an oxidation state: in a salt it's usually smaller, and in an alloy it also counts how the atoms share the space.", "Our own script averages the atoms' charges, and gives any maximum of the density on a bond between two like atoms of a non-metal or metalloid to those atoms.", "The remaining notes are on the crystal's structure and ground state.", "The gap in r²SCAN is typically 20 to 30% too narrow, by our tests."], "structure": {"origin_choice": 2, "cell": {"a": 6.247, "b": 7.112, "c": 6.432}, "sites": [["Cs", "2a", 0.25, 0.25, 0.0786], ["Rb", "4e", 0.25, 0.5186, 0.6233], ["B", "2b", 0.25, 0.75, 0.1825], ["O", "2b", 0.25, 0.75, 0.9668], ["O", "4f", 0.5575, 0.25, 0.7064]], "relaxed_in": "r²SCAN", "starting_structure": "a calculated one, made by putting other elements into a structure from the Materials Project or the Crystallography Open Database and relaxing it with the learned potential PET-OMat"}, "values": {"mean_charges_e": {"Cs": 0.84, "Rb": 0.83, "B": 2.37, "O": -1.62}, "mean_basin_volumes_Å3": {"Cs": 36.6, "Rb": 24.5, "B": 1.8, "O": 18.5}}, "ground_state": {"method": "r²SCAN", "program": "our DFT code", "energy_above_hull_meV_per_atom": 18, "magnetic_order": "none"}, "run_times": {"this_property": ["Our DFT code, r²SCAN single point with Bader charges (14 atoms, 150 k-points): 25 s on 4 vCPUs (Intel Xeon)."]}}